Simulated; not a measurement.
{"material": "amorphous Zr₂Al₂O₇", "defect": "Ti in place of Zr", "method": "These results are calculated by density functional theory, in the hybrid HSE06 unless a key names another functional. The film is modelled by 6 periodic cells, with no surface, which were chosen from 8 for a low energy and a wide gap. First the learned potential PET-MAD-S 1.6 quenched them from the melt at about 60 K/ps, with springs to keep hot anions from pairing. r²SCAN then aged each by keeping whichever of over 100 local disturbances lowered it, and r²SCAN+rVV10 relaxed it to zero stress. Plain r²SCAN then relaxed its atoms once more. Each site is a random Zr atom of a cell. The film only relaxes about the defect, and isn't melted or annealed with it, so an impurity that was there during growth may be bonded otherwise. Our plane-wave PAW DFT code relaxed each charge at fixed volume and spin, first in r²SCAN (500 eV) from distorted starts and from the neighbouring charges' structures, and then in HSE06 (450 eV) from the best of those, at Γ. Spin–orbit coupling and zero-point motion are left out. Charged cells have Kumagai and Oba's correction, and vertical levels that of Gake et al., both in our own code, with the film's dielectric constants from perturbation theory in r²SCAN, at Γ in one to three of its cells.", "known_error": "In our tests, mostly on vacancies, H and main-group guests in oxides and nitrides, a site's thermodynamic level in HSE06 moved by 0.05 eV in VASP at the same structures (root mean square), by 0.2 in a cell four times as large, and by 0.2 with 60% more starts, which moved a mean of six sites by 0.1. Most hardly moved, and a few by 1 eV or more. Those starts moved HSE06's vertical levels by 0.4 eV, and formation energies in both HSE06 and r²SCAN by 0.2, apart from two sites in Si₃N₄. Where we compared them, HSE06's gaps of such cells lay from about 1.5 eV under measured ones (SiO₂ and AlN) to about 1 over (Nb₂O₅), so whether a level near an edge is in a real film's gap isn't settled.", "check_against_measurements": "In HSE06, eleven vertical levels in amorphous oxides were 0.9 eV from measured absorption, photoemission and detrapping energies (root mean square), which misses our bar of 0.6, though an absorption also has the attraction that these leave out. The error in a change was 1.2 eV, against 2.1 for predicting none. HSE06's thermodynamic levels in two silicate glasses failed against redox potentials in melts: under 80% of pairs were in order, and changes were worse than predicting none. A melt compensates each charge and these cells don't, and the errors follow the defect's charge, by about 1 eV for each unit.", "definitions": "A level is the Fermi level at which two relaxed charges are equal in energy, whatever barrier lies between them. A vertical level keeps the atoms of its first charge, and has no attraction between electron and hole. Each method's edges are its own highest filled and lowest empty levels of the same cell with nothing added. They can be tail states, and they and the film's own traps can lie on the miscoordinated atoms that a fast quench leaves. U is the level at which a charge gains an electron less that at which it loses one. It is given only at sites where every carrier is on or beside the defect, and the spin on the Ti changes in both steps with no bond between anions made or broken, so its mean needn't be the difference of the mean levels. A carrier counts as spread if under about half of it lies in a sphere of 15 atoms' volume. So small a cell can't hold a shallow, hydrogen-like state. A state with no unpaired electron is spin-restricted. Each method has its own state of each charge, which is the lowest that it found, except that one with a spread carrier has to be 0.7 eV lower to count, and one with a carrier trapped elsewhere 0.5 eV. Charges that weren't tried can be lower, as the film itself can trap further carriers. A bond is any contact within 0.45 Å of the covalent radii's sum that no third atom bridges at over 80°. Formation energies have the Fermi level at the method's own valence edge, and exchange atoms with ω-Ti and ω-Zr. They leave out what the glass itself gained, where undoing the defect shows a gain. If the Ti held all the change, its formal valence would be the charge plus 4. An atom's spin or share is that in its Voronoi cell.", "charges_tried": ["+1", "0", "−1", "−2"], "site": "1 of 6", "place_angstrom": [6.59, 0.8, 7.35], "bonds_of_the_Zr_that_was_there_in_r2scan": "O at 2.06, O at 2.09, O at 2.15, O at 2.18, O at 2.19, O at 2.28, O at 2.35 Å", "the_host_cells_atoms_by_number_of_bonds_in_r2scan": {"Al": {"4": 6, "5": 12, "6": 2}, "O": {"3": 49, "4": 20, "5": 1}, "Zr": {"5": 1, "6": 5, "7": 11, "8": 3}}, "structure_before_relaxing_made_from_the_r2scan_host": {"lattice_angstrom": [[10.687, 0.014, -0.02], [0.013, 10.925, -0.003], [-0.019, -0.003, 10.468]], "positions_angstrom": {"Al1": [6.76, 8.61, 7.38], "Al2": [6.93, 5.65, 7.02], "Al3": [1.57, 10.05, 5.78], "Al4": [-0.47, 3.11, 3.59], "Al5": [4.49, 10.68, 9.73], "Al6": [6.2, 10.56, 2.06], "Al7": [4.22, 9.47, 6.69], "Al8": [9.28, 9.75, 7.52], "Al9": [1.66, 5.19, 5.63], "Al10": [7.29, 9.53, 4.71], "Al11": [7.59, 9.87, 10.31], "Al12": [4.49, 6.7, 8.56], "Al13": [7.41, 6.09, 4.16], "Al14": [9.52, 4.32, 1.08], "Al15": [3.92, 2.64, 0.07], "Al16": [1.07, 5.98, 2.55], "Al17": [9.47, 0.79, 5.26], "Al18": [6.32, 3.26, 4.87], "Al19": [4.49, 6.58, 5.16], "Al20": [0.92, 8.93, 2.6], "O21": [3.4, 10.61, 5.44], "O22": [5.0, 8.1, 7.64], "O23": [8.96, 2.8, 2.08], "O24": [4.42, 8.3, 1.84], "O25": [9.03, 2.48, 4.87], "O26": [7.28, 6.44, 2.33], "O27": [1.85, 5.67, 0.85], "O28": [8.64, 0.37, 6.73], "O29": [8.76, 5.89, 5.44], "O30": [1.59, 9.46, 4.12], "O31": [7.3, 7.07, 8.02], "O32": [1.84, 4.18, 7.26], "O33": [-0.1, 4.56, 2.58], "O34": [3.35, 9.39, 9.82], "O35": [4.6, 3.74, 5.22], "O36": [5.9, 10.43, 0.28], "O37": [7.5, 9.87, 8.48], "O38": [0.56, 0.66, 5.73], "O39": [7.86, 1.96, 8.69], "O40": [0.34, 3.85, 5.24], "O41": [8.67, 10.65, 4.12], "O42": [4.57, 6.05, 3.49], "O43": [3.37, 0.95, -0.08], "O44": [6.15, 1.55, 5.48], "O45": [7.76, 4.23, 10.83], "O46": [3.23, 2.04, 6.56], "O47": [9.56, 6.17, 0.76], "O48": [4.72, 6.81, 10.28], "O49": [3.39, 5.73, 6.22], "O50": [5.83, 9.82, 3.61], "O51": [10.38, 10.58, 8.75], "O52": [10.85, 1.46, 3.15], "O53": [6.22, 6.38, 5.51], "O54": [2.86, 2.98, 1.46], "O55": [1.32, 1.43, 8.67], "O56": [3.83, 11.28, 2.9], "O57": [-0.14, 3.57, 10.28], "O58": [8.04, 7.96, 3.96], "O59": [2.02, 7.59, 2.29], "O60": [8.65, 0.41, 0.11], "O61": [5.28, 2.63, 3.27], "O62": [5.44, 5.22, 8.05], "O63": [10.5, 7.3, 3.24], "O64": [6.11, 9.84, 6.15], "O65": [4.06, 8.25, 5.14], "O66": [10.73, 9.19, 6.3], "O67": [0.7, 6.62, 6.08], "O68": [2.1, 5.26, 3.86], "O69": [5.67, 2.58, 10.62], "O70": [5.45, 2.52, 7.94], "O71": [8.13, 8.13, -0.07], "O72": [1.08, 8.46, 9.91], "O73": [8.28, 4.87, 8.16], "O74": [7.13, 3.94, 6.31], "O75": [0.46, 0.96, 0.63], "O76": [10.11, 9.51, 1.95], "O77": [4.85, 10.79, 8.02], "O78": [7.09, 1.13, 2.26], "O79": [2.7, 6.63, 8.82], "O80": [5.02, 4.55, 1.55], "O81": [10.09, 2.78, 7.62], "O82": [0.17, 5.92, 8.7], "O83": [8.25, 8.75, 6.21], "O84": [7.69, 9.65, 1.75], "O85": [3.33, 3.76, 9.31], "O86": [1.99, 10.05, 1.59], "O87": [2.6, 2.41, 3.89], "O88": [2.4, 9.23, 7.21], "O89": [7.17, 4.32, 3.7], "O90": [9.74, 8.08, 8.17], "Zr91": [3.94, 3.85, 7.23], "Zr92": [2.01, 1.23, 2.18], "Zr93": [6.78, 3.53, 9.09], "Zr94": [1.47, 4.69, 9.6], "Zr95": [9.14, 0.49, 2.08], "Zr96": [9.2, 3.98, 6.33], "Zr97": [3.71, 4.08, 3.12], "Zr98": [3.67, 9.29, 3.45], "Zr99": [9.92, 1.6, 9.38], "Zr100": [9.8, 7.68, 5.22], "Zr101": [2.82, 7.72, 0.36], "Zr102": [8.96, 6.59, 9.25], "Zr103": [1.26, 2.2, 6.86], "Zr104": [5.43, 6.49, 1.69], "Zr105": [4.16, 1.43, 4.74], "Zr106": [1.51, 10.52, 9.91], "Zr107": [8.81, 7.86, 1.89], "Zr108": [6.8, 3.1, 1.9], "Zr109": [1.06, 7.73, 7.9], "Ti110": [6.59, 0.8, 7.35]}}, "gap_in_hse06_ev": 5.54, "gap_in_r2scan_ev": 4.32, "levels": [{"charges": "+1/0", "above_valence_edge_in_hse06_ev": 0.8, "below_conduction_edge_in_hse06_ev": 4.74, "above_valence_edge_in_r2scan_ev": 0.09, "notes_on_hse06": ["Here the spin changes on the atoms beside the Ti, and hardly on the Ti itself."]}, {"charges": "0/−1", "above_valence_edge_in_hse06_ev": 3.54, "below_conduction_edge_in_hse06_ev": 2.0, "above_valence_edge_in_r2scan_ev": 3.12}, {"charges": "−1/−2", "above_valence_edge_in_hse06_ev": 5.23, "below_conduction_edge_in_hse06_ev": 0.31, "above_valence_edge_in_r2scan_ev": 4.36}], "vertical_levels": [{"from_charge": "+1", "to_charge": "0", "above_valence_edge_in_hse06_ev": 2.62, "below_conduction_edge_in_hse06_ev": 2.92}, {"from_charge": "0", "to_charge": "−1", "above_valence_edge_in_hse06_ev": 4.77, "below_conduction_edge_in_hse06_ev": 0.77}, {"from_charge": "−1", "to_charge": "0", "above_valence_edge_in_hse06_ev": 2.35, "below_conduction_edge_in_hse06_ev": 3.19}, {"from_charge": "−2", "to_charge": "−1", "above_valence_edge_in_hse06_ev": 4.15, "below_conduction_edge_in_hse06_ev": 1.39}], "u_by_charge_in_hse06_ev": {"−1": 1.69}, "states_in_hse06": [{"charge": "+1", "unpaired_electrons": 1, "carriers": "on or beside the defect", "lowest_of_the_charges_tried_at_fermi_levels": "below 0.80 eV", "formation_energy_in_r2scan_ev": 1.92, "correction_included_in_hse06_ev": -0.01, "bonds_of_the_added_Ti": "O at 1.90, O at 1.91, O at 1.99, O at 2.02, O at 2.10, O at 2.24, O at 2.35 Å", "atoms_with_most_spin": [{"atom": "O77", "spin": 0.53, "from_the_added_atom_angstrom": 1.9, "bonds": "Al at 1.79, Ti at 1.90 Å"}, {"atom": "O70", "spin": 0.46, "from_the_added_atom_angstrom": 2.1, "bonds": "Zr at 2.09, Ti at 2.10, Zr at 2.20 Å"}], "other_minima": [{"uncorrected_energy_over_this_in_hse06_ev": -0.23, "unpaired_electrons": 1, "carriers": "some trapped elsewhere in the film"}], "unpaired_electrons_tried_in_either_method": [1], "starts": {"HSE06": 4, "r²SCAN": 9}, "largest_force_ev_per_angstrom": 0.025, "relaxed_positions_of_atoms_that_moved_over_0.15_angstrom": {"Al5": [4.54, 10.92, 9.93], "Al7": [4.16, 9.25, 6.47], "Al15": [3.98, 2.88, 0.25], "O34": [3.42, 9.59, 9.78], "O43": [3.37, 1.13, 0.12], "O54": [2.76, 3.07, 1.56], "O64": [6.01, 9.9, 6.27], "O65": [4.06, 8.15, 5.02], "O77": [5.17, 11.32, 8.3], "O80": [4.91, 4.44, 1.47]}}, {"charge": "0", "unpaired_electrons": 0, "lowest_of_the_charges_tried_at_fermi_levels": "above 0.80 eV and below 3.54 eV", "formation_energy_in_r2scan_ev": 2.01, "bonds_of_the_added_Ti": "O at 1.89, O at 1.94, O at 2.05, O at 2.10, O at 2.10, O at 2.24, O at 2.40 Å", "unpaired_electrons_tried_in_either_method": [0], "starts": {"HSE06": 2, "r²SCAN": 7}, "largest_force_ev_per_angstrom": 0.023, "relaxed_positions_of_atoms_that_moved_over_0.15_angstrom": {"O39": [7.77, 1.84, 8.6], "O77": [4.99, 10.86, 8.01]}}, {"charge": "−1", "unpaired_electrons": 1, "carriers": "on or beside the defect", "lowest_of_the_charges_tried_at_fermi_levels": "above 3.54 eV and below 5.23 eV", "formation_energy_in_r2scan_ev": 5.13, "correction_included_in_hse06_ev": 0.21, "bonds_of_the_added_Ti": "O at 2.04, O at 2.05, O at 2.11, O at 2.19, O at 2.27, O at 2.31, O at 2.35 Å", "atoms_with_most_spin": [{"atom": "Ti110", "spin": 0.92}], "unpaired_electrons_tried_in_either_method": [1], "starts": {"HSE06": 2, "r²SCAN": 9}, "largest_force_ev_per_angstrom": 0.013, "relaxed_positions_of_atoms_that_moved_over_0.15_angstrom": {"Al20": [0.98, 9.08, 2.53], "O24": [4.22, 8.19, 1.93], "O59": [1.68, 7.58, 2.06], "O63": [10.33, 7.1, 3.33]}}, {"charge": "−2", "unpaired_electrons": 2, "carriers": "on or beside the defect", "lowest_of_the_charges_tried_at_fermi_levels": "above 5.23 eV", "formation_energy_in_r2scan_ev": 9.49, "correction_included_in_hse06_ev": 0.67, "bonds_of_the_added_Ti": "O at 2.17, O at 2.20, O at 2.24, O at 2.31, O at 2.35, O at 2.35, O at 2.36 Å", "atoms_with_most_spin": [{"atom": "Ti110", "spin": 1.69}], "unpaired_electrons_tried_in_either_method": [0, 2], "starts": {"HSE06": 2, "r²SCAN": 11}, "largest_force_ev_per_angstrom": 0.013, "relaxed_positions_of_atoms_that_moved_over_0.15_angstrom": {"Al20": [0.98, 9.08, 2.53], "O24": [4.16, 8.15, 1.95], "O28": [8.76, 0.38, 6.82], "O59": [1.6, 7.56, 2.03], "O63": [10.3, 7.07, 3.35], "O76": [10.08, 9.51, 2.1]}}]}